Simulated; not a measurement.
{"formula": "BP", "space_group": "F-43m", "property": "relaxed structure and ground state", "method": {"name": "r²SCAN", "program": "ABINIT 10.8.3", "in_general": "The crystal is relaxed with density functional theory in ABINIT, a plane-wave PAW code, using r²SCAN, a meta-GGA functional, with spin. DFT starts from a learned potential's guess (PET-MAD or PET-OMat) where that lies near the starting structure, and from the starting structure too where the guess goes far. A few collinear magnetic orders are tried wherever a moment survives, and the relaxation keeps the starting symmetry unless such an order lowers it. All this is at 0 K, for perfectly ordered crystals, without zero-point energy, spin–orbit coupling, a Hubbard U or long-range dispersion forces. ABINIT's PAW files are the JTH set, which was made with PBE."}, "structure": {"cell": {"a": 4.536}, "sites": [["B", "4a", 0, 0, 0], ["P", "4c", 0.25, 0.25, 0.25]], "relaxed_in": "r²SCAN", "starting_structure": "a measured one from the Crystallography Open Database", "before_relaxation": {"space_group": "F-43m", "cell": {"a": 4.55}, "sites": [["B", "4a", 0, 0, 0], ["P", "4c", 0.25, 0.25, 0.25]]}}, "values": {"volume_Å3_per_atom": 11.67, "density_g_per_cm3": 2.97, "formation_energy_eV_per_atom": -0.489, "band_gap_eV": 1.44, "least_direct_gap_eV": 3.62, "magnetic_order": "none"}, "measured": ["Measured at an unlisted temperature: a = 4.538 Å (Wyckoff, Crystal Structures, volume 1, 1963; COD 9008835). The relaxed volume is 0.1% smaller.", "The calculation began from the structure of COD 1541726 (Nature (London) 179, 1075, 1957)."], "notes_on_the_results": {"notes": ["Relaxed BP: space group F-43m, 2 atoms in the primitive cell, 11.67 Å³ per atom, 2.97 g/cm³", "Neighbours: B has 4 P at 1.96 Å. P has 4 B at 1.96 Å.", "Formation energy: −0.489 eV per atom, from α-rhombohedral B (space group R-3m) and black P (space group Cmce; measured enthalpies start from red P or else from white P, which lies higher).", "Magnetism: no moments survive from a start with parallel spins.", "Band gap (r²SCAN): 1.44 eV, indirect, from Γ to a point near k = (0.82, 0, 0). The least direct gap is 3.62 eV, at Γ. Here k is in the reciprocal axes of the conventional cell."]}, "run_times": {"this_calculation": ["ABINIT, r²SCAN single point, 2 runs (2 atoms): 18 s (9×9×9 k-mesh) and 33 s (6×6×6 k-mesh, spin-polarised, light settings) on 16 vCPUs (AMD EPYC).", "The learned potential PET-OMat, finite-difference Hessian to precondition DFT's relaxation (2 atoms): 8 s on 4 vCPUs (AMD EPYC).", "ABINIT, r²SCAN relaxation (2 atoms, 6×6×6 k-mesh, 2 steps): 29 s on 16 vCPUs (AMD EPYC).", "ABINIT, r²SCAN single point with band energies (2 atoms, 7×7×7 k-mesh, bands at 116 k-points): 24 s on 16 vCPUs (AMD EPYC).", "Together these used 28 vCPU-minutes."]}}